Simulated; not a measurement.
{"material": "amorphous Ta₀.₆Si₀.₄O₂.₃ on 4H-SiC", "family": "amorphous insulators on GaN and silicon carbide", "design": {"channel": "4H-SiC", "host": "Ta", "guest": "Si", "share": 0.4, "nitrogen": 0}, "what": "one periodic stack of amorphous Ta₀.₆Si₀.₄O₂.₃ and 4H-SiC(0001), with two interfaces", "formula": "Ta18C120H24O81Si132", "method": "Quenched from the melt with the learned potential PET-MAD, and partly relaxed in r²SCAN with the channel's inner planes held. The barriers use this stack's line-up, HSE06 edges for the channel, and dielectric-dependent PBE0 edges for the vibrating glass. The channel is two mirrored halves, whose backs are capped with hydrogen and face each other across a gap.", "check_against_measurements": {"summary": "Barriers for holes were compared with 18 photoemission values from three groups, mostly of simple oxides on GaN. A change of insulator within one group's values was 0.63 eV off, against 1.03 eV for predicting no change, but among the metal oxides alone it was hardly better than predicting no change. Barriers for electrons failed the same check (1.6 eV off, no better than no change), and oxynitrides, the interface's own dipole and the other properties are unchecked.", "properties": {"barrier for holes": {"bar": "missed, with an error in a change of 0.63 eV, where 0.5 was allowed and predicting no change gives 1.03", "least_change_taken_as_resolved": "0.65 eV"}}, "failed": {"barrier for electrons": "an error in a change of 1.63 eV, against a bar of 0.50 and 1.60 for predicting no change"}}, "known_limit": "Against 12 measured cases on GaN and SiC, ten of this method's conduction edges were within about 0.8 eV, as often high as low. MgO's was about 3 eV too low, and that of an oxide of Al and Ti 1.5 eV too high. So a change in the barrier for electrons between insulators was no better than predicting none.", "caveats": ["By our own rule, a cell is partly crystallised if its cations' strongest Bragg peak is over half a perfect crystal's. Glassy ones have 0.15 to 0.4 of it, and some lie between.", "The hybrid's gaps of these glasses can miss those of real films by about 2 eV either way. Silica's is 9.9 eV against a measured 8.9 (Afanas'ev and Stesmans, 2000), and MgO's barriers on GaN are 2.3 eV for holes and 0.1 for electrons, against a measured 1.2 and 2.8 (Supardan and colleagues, 2019)."], "quench_ps": 13.8, "partly_crystallised": false, "strongest_bragg_peak_of_the_cations": 0.337, "barriers_ev": {"electrons": 0.878, "holes": 2.36}, "r2scan_gap_at_one_k_point_ev": 2.863, "largest_force_left_ev_angstrom": 0.103, "structure_from_learned_potential": {"lattice_angstrom": [[9.228, 5.328, 0.0], [-9.228, 5.328, 0.0], [0.0, 0.0, 46.087]], "sites_fractional": [["Si", 0.0007, 0.5031, 0.5942], ["Si", 0.1668, 0.8334, 0.5943], ["Si", 0.0006, 0.0025, 0.5925], ["Si", 0.1711, 0.3381, 0.594], ["Si", 0.3306, 0.6644, 0.5953], ["Si", 0.3309, 0.1666, 0.5962], ["Si", 0.499, 0.5075, 0.594], ["Si", 0.6731, 0.8394, 0.5956], ["Si", 0.5058, 0.0027, 0.596], ["Si", 0.6662, 0.3429, 0.5954], ["Si", 0.8344, 0.6706, 0.5944], ["Si", 0.8361, 0.1708, 0.5939], ["C", 0.1683, 0.6688, 0.5805], ["C", 0.336, 0.0021, 0.5827], ["C", 0.1686, 0.1693, 0.5809], ["C", 0.3341, 0.504, 0.5799], ["C", 0.5012, 0.8332, 0.5826], ["C", 0.4961, 0.3356, 0.582], ["C", 0.6686, 0.671, 0.581], ["C", 0.8342, 0.0032, 0.5798], ["C", 0.6675, 0.1732, 0.5818], ["C", 0.8343, 0.5038, 0.581], ["C", 0.0015, 0.8345, 0.5805], ["C", 0.0029, 0.337, 0.5812], ["Si", 0.1672, 0.667, 0.5399], ["Si", 0.3341, 0.0005, 0.5407], ["Si", 0.1674, 0.1674, 0.5399], ["Si", 0.3336, 0.501, 0.5396], ["Si", 0.5001, 0.833, 0.5408], ["Si", 0.4988, 0.3333, 0.5405], ["Si", 0.6669, 0.6677, 0.5401], ["Si", 0.833, 0.0002, 0.5396], ["Si", 0.6665, 0.168, 0.5405], ["Si", 0.8334, 0.5005, 0.5401], ["Si", 0.0, 0.8329, 0.5398], ["Si", 0.0005, 0.3339, 0.5401], ["C", 0.1667, 0.5, 0.5264], ["C", 0.3333, 0.8333, 0.5264], ["C", 0.1667, 1.0, 0.5264], ["C", 0.3333, 0.3333, 0.5264], ["C", 0.5, 0.6667, 0.5264], ["C", 0.5, 0.1667, 0.5264], ["C", 0.6667, 0.5, 0.5264], ["C", 0.8333, 0.8333, 0.5264], ["C", 0.6667, 1.0, 0.5264], ["C", 0.8333, 0.3333, 0.5264], ["C", 0.0, 0.6667, 0.5264], ["C", 0.0, 0.1667, 0.5264], ["Si", 0.1667, 0.5, 0.4854], ["Si", 0.3333, 0.8333, 0.4854], ["Si", 0.1667, 1.0, 0.4854], ["Si", 0.3333, 0.3333, 0.4854], ["Si", 0.5, 0.6667, 0.4854], ["Si", 0.5, 0.1667, 0.4854], ["Si", 0.6667, 0.5, 0.4854], ["Si", 0.8333, 0.8333, 0.4854], ["Si", 0.6667, 1.0, 0.4854], ["Si", 0.8333, 0.3333, 0.4854], ["Si", 0.0, 0.6667, 0.4854], ["Si", 0.0, 0.1667, 0.4854], ["C", 0.1667, 0.6667, 0.4717], ["C", 0.3333, 0.0, 0.4717], ["C", 0.1667, 0.1667, 0.4717], ["C", 0.3333, 0.5, 0.4717], ["C", 0.5, 0.8333, 0.4717], ["C", 0.5, 0.3333, 0.4717], ["C", 0.6667, 0.6667, 0.4717], ["C", 0.8333, 0.0, 0.4717], ["C", 0.6667, 0.1667, 0.4717], ["C", 0.8333, 0.5, 0.4717], ["C", 0.0, 0.8333, 0.4717], ["C", 0.0, 0.3333, 0.4717], ["Si", 0.1667, 0.6667, 0.4307], ["Si", 0.3333, 0.0, 0.4307], ["Si", 0.1667, 0.1667, 0.4307], ["Si", 0.3333, 0.5, 0.4307], ["Si", 0.5, 0.8333, 0.4307], ["Si", 0.5, 0.3333, 0.4307], ["Si", 0.6667, 0.6667, 0.4307], ["Si", 0.8333, 0.0, 0.4307], ["Si", 0.6667, 0.1667, 0.4307], ["Si", 0.8333, 0.5, 0.4307], ["Si", 0.0, 0.8333, 0.4307], ["Si", 0.0, 0.3333, 0.4307], ["C", 1.0, 0.5, 0.4172], ["C", 0.1667, 0.8333, 0.4172], ["C", 0.0, 0.0, 0.4172], ["C", 0.1667, 0.3333, 0.4172], ["C", 0.3333, 0.6667, 0.4172], ["C", 0.3333, 0.1667, 0.4172], ["C", 0.5, 0.5, 0.4172], ["C", 0.6667, 0.8333, 0.4172], ["C", 0.5, 1.0, 0.4172], ["C", 0.6667, 0.3333, 0.4172], ["C", 0.8333, 0.6667, 0.4172], ["C", 0.8333, 0.1667, 0.4172], ["Si", 1.0, 0.5, 0.3761], ["Si", 0.1667, 0.8333, 0.3761], ["Si", 0.0, 0.0, 0.3761], ["Si", 0.1667, 0.3333, 0.3761], ["Si", 0.3333, 0.6667, 0.3761], ["Si", 0.3333, 0.1667, 0.3761], ["Si", 0.5, 0.5, 0.3761], ["Si", 0.6667, 0.8333, 0.3761], ["Si", 0.5, 1.0, 0.3761], ["Si", 0.6667, 0.3333, 0.3761], ["Si", 0.8333, 0.6667, 0.3761], ["Si", 0.8333, 0.1667, 0.3761], ["C", 0.1667, 0.6667, 0.3624], ["C", 0.3333, 0.0, 0.3624], ["C", 0.1667, 0.1667, 0.3624], ["C", 0.3333, 0.5, 0.3624], ["C", 0.5, 0.8333, 0.3624], ["C", 0.5, 0.3333, 0.3624], ["C", 0.6667, 0.6667, 0.3624], ["C", 0.8333, 0.0, 0.3624], ["C", 0.6667, 0.1667, 0.3624], ["C", 0.8333, 0.5, 0.3624], ["C", 0.0, 0.8333, 0.3624], ["C", 0.0, 0.3333, 0.3624], ["H", 0.1667, 0.6667, 0.3392], ["H", 0.3333, 0.0, 0.3392], ["H", 0.1667, 0.1667, 0.3392], ["H", 0.3333, 0.5, 0.3392], ["H", 0.5, 0.8333, 0.3392], ["H", 0.5, 0.3333, 0.3392], ["H", 0.6667, 0.6667, 0.3392], ["H", 0.8333, 0.0, 0.3392], ["H", 0.6667, 0.1667, 0.3392], ["H", 0.8333, 0.5, 0.3392], ["H", 0.0, 0.8333, 0.3392], ["H", 0.0, 0.3333, 0.3392], ["Si", 0.0003, 0.5058, 0.9991], ["Si", 0.1686, 0.8323, 0.9999], ["Si", 0.001, 0.0006, 0.0005], ["Si", 0.1671, 0.3356, 0.0004], ["Si", 0.3335, 0.6739, 0.9993], ["Si", 0.3326, 0.1675, 0.0006], ["Si", 0.4984, 0.5005, 0.9997], ["Si", 0.6662, 0.8388, 0.9993], ["Si", 0.4994, 0.0019, 0.0025], ["Si", 0.6646, 0.334, 0.0002], ["Si", 0.835, 0.6674, 0.9995], ["Si", 0.8303, 0.1654, 0.999], ["C", 0.1662, 0.667, 0.0142], ["C", 0.3314, 0.0009, 0.0142], ["C", 0.1664, 0.1685, 0.014], ["C", 0.3335, 0.5047, 0.0128], ["C", 0.5006, 0.835, 0.0145], ["C", 0.4993, 0.3349, 0.0139], ["C", 0.6667, 0.6692, 0.0117], ["C", 0.834, 0.0018, 0.0134], ["C", 0.6672, 0.1689, 0.0138], ["C", 0.8321, 0.5002, 0.0135], ["C", 0.0017, 0.8336, 0.0133], ["C", 0.9982, 0.335, 0.0116], ["Si", 0.1665, 0.6666, 0.0547], ["Si", 0.3325, 0.9999, 0.0549], ["Si", 0.1666, 0.1669, 0.0548], ["Si", 0.3335, 0.5012, 0.0543], ["Si", 0.5, 0.8331, 0.0549], ["Si", 0.4999, 0.3337, 0.0547], ["Si", 0.6666, 0.6672, 0.0539], ["Si", 0.8333, 0.0004, 0.0545], ["Si", 0.6671, 0.1673, 0.0548], ["Si", 0.8333, 0.5001, 0.0545], ["Si", 0.0005, 0.8332, 0.0544], ["Si", 0.9995, 0.3336, 0.0539], ["C", 0.1667, 0.5, 0.0682], ["C", 0.3333, 0.8333, 0.0682], ["C", 0.1667, 1.0, 0.0682], ["C", 0.3333, 0.3333, 0.0682], ["C", 0.5, 0.6667, 0.0682], ["C", 0.5, 0.1667, 0.0682], ["C", 0.6667, 0.5, 0.0682], ["C", 0.8333, 0.8333, 0.0682], ["C", 0.6667, 1.0, 0.0682], ["C", 0.8333, 0.3333, 0.0682], ["C", 0.0, 0.6667, 0.0682], ["C", 0.0, 0.1667, 0.0682], ["Si", 0.1667, 0.5, 0.1093], ["Si", 0.3333, 0.8333, 0.1093], ["Si", 0.1667, 1.0, 0.1093], ["Si", 0.3333, 0.3333, 0.1093], ["Si", 0.5, 0.6667, 0.1093], ["Si", 0.5, 0.1667, 0.1093], ["Si", 0.6667, 0.5, 0.1093], ["Si", 0.8333, 0.8333, 0.1093], ["Si", 0.6667, 1.0, 0.1093], ["Si", 0.8333, 0.3333, 0.1093], ["Si", 0.0, 0.6667, 0.1093], ["Si", 0.0, 0.1667, 0.1093], ["C", 0.1667, 0.6667, 0.123], ["C", 0.3333, 0.0, 0.123], ["C", 0.1667, 0.1667, 0.123], ["C", 0.3333, 0.5, 0.123], ["C", 0.5, 0.8333, 0.123], ["C", 0.5, 0.3333, 0.123], ["C", 0.6667, 0.6667, 0.123], ["C", 0.8333, 0.0, 0.123], ["C", 0.6667, 0.1667, 0.123], ["C", 0.8333, 0.5, 0.123], ["C", 0.0, 0.8333, 0.123], ["C", 0.0, 0.3333, 0.123], ["Si", 0.1667, 0.6667, 0.1639], ["Si", 0.3333, 0.0, 0.1639], ["Si", 0.1667, 0.1667, 0.1639], ["Si", 0.3333, 0.5, 0.1639], ["Si", 0.5, 0.8333, 0.1639], ["Si", 0.5, 0.3333, 0.1639], ["Si", 0.6667, 0.6667, 0.1639], ["Si", 0.8333, 0.0, 0.1639], ["Si", 0.6667, 0.1667, 0.1639], ["Si", 0.8333, 0.5, 0.1639], ["Si", 0.0, 0.8333, 0.1639], ["Si", 0.0, 0.3333, 0.1639], ["C", 1.0, 0.5, 0.1774], ["C", 0.1667, 0.8333, 0.1774], ["C", 0.0, 0.0, 0.1774], ["C", 0.1667, 0.3333, 0.1774], ["C", 0.3333, 0.6667, 0.1774], ["C", 0.3333, 0.1667, 0.1774], ["C", 0.5, 0.5, 0.1774], ["C", 0.6667, 0.8333, 0.1774], ["C", 0.5, 1.0, 0.1774], ["C", 0.6667, 0.3333, 0.1774], ["C", 0.8333, 0.6667, 0.1774], ["C", 0.8333, 0.1667, 0.1774], ["Si", 1.0, 0.5, 0.2185], ["Si", 0.1667, 0.8333, 0.2185], ["Si", 0.0, 0.0, 0.2185], ["Si", 0.1667, 0.3333, 0.2185], ["Si", 0.3333, 0.6667, 0.2185], ["Si", 0.3333, 0.1667, 0.2185], ["Si", 0.5, 0.5, 0.2185], ["Si", 0.6667, 0.8333, 0.2185], ["Si", 0.5, 1.0, 0.2185], ["Si", 0.6667, 0.3333, 0.2185], ["Si", 0.8333, 0.6667, 0.2185], ["Si", 0.8333, 0.1667, 0.2185], ["C", 0.1667, 0.6667, 0.2322], ["C", 0.3333, 0.0, 0.2322], ["C", 0.1667, 0.1667, 0.2322], ["C", 0.3333, 0.5, 0.2322], ["C", 0.5, 0.8333, 0.2322], ["C", 0.5, 0.3333, 0.2322], ["C", 0.6667, 0.6667, 0.2322], ["C", 0.8333, 0.0, 0.2322], ["C", 0.6667, 0.1667, 0.2322], ["C", 0.8333, 0.5, 0.2322], ["C", 0.0, 0.8333, 0.2322], ["C", 0.0, 0.3333, 0.2322], ["H", 0.1667, 0.6667, 0.2554], ["H", 0.3333, 0.0, 0.2554], ["H", 0.1667, 0.1667, 0.2554], ["H", 0.3333, 0.5, 0.2554], ["H", 0.5, 0.8333, 0.2554], ["H", 0.5, 0.3333, 0.2554], ["H", 0.6667, 0.6667, 0.2554], ["H", 0.8333, 0.0, 0.2554], ["H", 0.6667, 0.1667, 0.2554], ["H", 0.8333, 0.5, 0.2554], ["H", 0.0, 0.8333, 0.2554], ["H", 0.0, 0.3333, 0.2554], ["O", 0.4907, 0.8679, 0.9235], ["O", 0.1311, 0.2858, 0.8398], ["O", 0.8559, 0.9877, 0.92], ["O", 0.2005, 0.2642, 0.68], ["Ta", 0.3261, 0.3271, 0.9427], ["O", 0.6541, 0.3288, 0.9649], ["Ta", 0.4389, 0.4297, 0.7766], ["Ta", 0.0791, 0.1802, 0.8065], ["O", 0.6991, 0.8615, 0.6313], ["O", 0.4661, 0.4062, 0.6738], ["O", 0.6259, 0.5859, 0.7852], ["Si", 0.7446, 0.3163, 0.7003], ["O", 0.6328, 0.0495, 0.7754], ["O", 0.5821, 0.9107, 0.6883], ["O", 0.943, 0.5002, 0.8582], ["O", 0.8475, 0.0139, 0.675], ["Ta", 0.163, 0.2592, 0.8817], ["O", 0.5288, 0.1751, 0.8713], ["O", 0.2247, 0.2683, 0.7813], ["Ta", 0.3237, 0.4629, 0.661], ["O", 0.0967, 0.7508, 0.8271], ["Ta", 0.2955, 0.7596, 0.8229], ["O", 0.367, 0.9652, 0.8138], ["O", 0.3377, 0.7045, 0.9641], ["O", 0.3138, 0.4069, 0.9073], ["O", 0.6647, 0.7335, 0.8507], ["Si", 0.0021, 0.984, 0.9306], ["O", 0.4236, 0.4658, 0.8197], ["O", 0.627, 0.2533, 0.7257], ["O", 0.8104, 0.1493, 0.9634], ["Si", 0.6616, 0.3197, 0.9302], ["O", 0.1833, 0.3374, 0.9648], ["O", 0.6592, 0.9913, 0.8846], ["O", 0.3217, 0.9419, 0.9215], ["Ta", 0.5047, 0.1208, 0.7919], ["O", 0.3635, 0.1283, 0.7001], ["O", 0.2525, 0.689, 0.7842], ["O", 0.0794, 0.0077, 0.8161], ["O", 0.8517, 0.6665, 0.9645], ["Si", 0.4322, 0.7756, 0.6976], ["O", 0.0094, 0.5191, 0.6293], ["O", 0.4263, 0.6279, 0.6857], ["O", 0.3317, 0.1764, 0.965], ["O", 0.0707, 0.374, 0.8868], ["O", 0.9263, 0.1988, 0.7887], ["Ta", 0.4585, 0.9951, 0.8912], ["Si", 0.4945, 0.3034, 0.8778], ["O", 0.0925, 0.6249, 0.9051], ["Ta", 0.657, 0.5143, 0.6583], ["O", 0.692, 0.2198, 0.8143], ["Si", 0.9375, 0.6293, 0.8413], ["Ta", 0.6979, 0.0024, 0.9347], ["O", 0.9997, 0.9936, 0.6274], ["O", 0.9046, 0.3621, 0.7117], ["O", 0.0051, 0.9994, 0.9655], ["O", 0.517, 0.3209, 0.9146], ["Ta", 0.9711, 0.6435, 0.9351], ["O", 0.3169, 0.1526, 0.6325], ["Ta", 0.6208, 0.5651, 0.8278], ["Si", 0.3569, 0.8572, 0.9483], ["O", 0.0393, 0.051, 0.8721], ["Ta", 0.2384, 0.1203, 0.6709], ["O", 0.3295, 0.2497, 0.8685], ["Si", 0.2921, 0.6411, 0.7534], ["Si", 0.4574, 0.203, 0.73], ["O", 0.4983, 0.5299, 0.6295], ["Ta", 0.1547, 0.669, 0.6545], ["O", 0.735, 0.7, 0.6775], ["O", 0.8238, 0.6787, 0.6302], ["O", 0.2139, 0.6067, 0.852], ["O", 0.1997, 0.3527, 0.6287], ["O", 0.4924, 0.2885, 0.7958], ["O", 0.1866, 0.8238, 0.9642], ["O", 0.8327, 0.1632, 0.6287], ["O", 0.6614, 0.3799, 0.6299], ["O", 0.3106, 0.7926, 0.6796], ["O", 0.4855, 0.7818, 0.8177], ["Ta", 0.8743, 0.8735, 0.6586], ["O", 0.0662, 0.9457, 0.6774], ["O", 0.3611, 0.5411, 0.7606], ["O", 0.7631, 0.0181, 0.8249], ["O", 0.3074, 0.6408, 0.6314], ["O", 0.1418, 0.1464, 0.9203], ["O", 0.0032, 0.5292, 0.9637], ["O", 0.0296, 0.622, 0.6874], ["O", 0.7017, 0.1967, 0.6755], ["Ta", 0.6189, 0.8806, 0.8491], ["O", 0.8048, 0.5731, 0.8196], ["O", 0.2606, 0.9591, 0.8702], ["O", 0.4455, 0.3415, 0.7402], ["O", 0.804, 0.472, 0.92], ["O", 0.1633, 0.8185, 0.6301], ["O", 0.4888, 0.9941, 0.9672], ["O", 0.9322, 0.7478, 0.8638], ["O", 0.6666, 0.8614, 0.964], ["O", 0.0017, 0.8361, 0.9215], ["O", 0.6034, 0.4494, 0.8614], ["Si", 0.7586, 0.1276, 0.7996], ["O", 0.1436, 0.5526, 0.7347], ["O", 0.5299, 0.0014, 0.6311], ["Ta", 0.6894, 0.0367, 0.6571], ["Ta", 0.0941, 0.9282, 0.8536], ["O", 0.153, 0.4863, 0.6776], ["O", 0.4256, 0.8586, 0.861], ["O", 0.7402, 0.4525, 0.6861], ["O", 0.6424, 0.1611, 0.9209], ["Si", 0.0855, 0.5273, 0.8767], ["Si", 0.0583, 0.5026, 0.7045], ["O", 0.4793, 0.4798, 0.964], ["O", 0.4064, 0.0823, 0.7552], ["O", 0.4034, 0.7716, 0.7322]]}, "structure_after_r2scan": {"lattice_angstrom": [[9.228, 5.328, 0.0], [-9.228, 5.328, 0.0], [0.0, 0.0, 46.087]], "sites_fractional": [["Si", 0.9991, 0.4999, 0.594], ["Si", 0.1663, 0.8305, 0.5946], ["Si", 0.0017, 0.0008, 0.5937], ["Si", 0.17, 0.3348, 0.5936], ["Si", 0.3293, 0.6616, 0.5951], ["Si", 0.3308, 0.1636, 0.5953], ["Si", 0.4975, 0.5034, 0.594], ["Si", 0.6712, 0.8358, 0.5951], ["Si", 0.5036, 0.9987, 0.5956], ["Si", 0.6653, 0.3393, 0.5952], ["Si", 0.8328, 0.6674, 0.5945], ["Si", 0.8345, 0.1672, 0.5943], ["C", 0.1669, 0.6663, 0.5805], ["C", 0.3348, 0.9986, 0.5823], ["C", 0.1675, 0.1664, 0.5808], ["C", 0.3334, 0.5014, 0.5799], ["C", 0.5, 0.8303, 0.5823], ["C", 0.496, 0.3331, 0.5817], ["C", 0.667, 0.6677, 0.581], ["C", 0.8349, 0.0008, 0.5804], ["C", 0.6665, 0.17, 0.5819], ["C", 0.8332, 0.5013, 0.581], ["C", 0.0009, 0.8327, 0.5811], ["C", 0.0012, 0.3337, 0.5813], ["Si", 0.1669, 0.6667, 0.5399], ["Si", 0.3338, 0.9996, 0.5405], ["Si", 0.1669, 0.1666, 0.5399], ["Si", 0.3335, 0.5006, 0.5396], ["Si", 0.4998, 0.8322, 0.5406], ["Si", 0.4987, 0.3329, 0.5404], ["Si", 0.6666, 0.667, 0.5401], ["Si", 0.8335, 0.9999, 0.5399], ["Si", 0.6664, 0.1675, 0.5406], ["Si", 0.8332, 0.5002, 0.5401], ["Si", 1.0, 0.8327, 0.5401], ["Si", 0.0001, 0.3333, 0.5402], ["C", 0.1667, 0.5, 0.5264], ["C", 0.3333, 0.8333, 0.5264], ["C", 0.1667, 1.0, 0.5264], ["C", 0.3333, 0.3333, 0.5264], ["C", 0.5, 0.6667, 0.5264], ["C", 0.5, 0.1667, 0.5264], ["C", 0.6667, 0.5, 0.5264], ["C", 0.8333, 0.8333, 0.5264], ["C", 0.6667, 1.0, 0.5264], ["C", 0.8333, 0.3333, 0.5264], ["C", 0.0, 0.6667, 0.5264], ["C", 0.0, 0.1667, 0.5264], ["Si", 0.1667, 0.5, 0.4854], ["Si", 0.3333, 0.8333, 0.4854], ["Si", 0.1667, 1.0, 0.4854], ["Si", 0.3333, 0.3333, 0.4854], ["Si", 0.5, 0.6667, 0.4854], ["Si", 0.5, 0.1667, 0.4854], ["Si", 0.6667, 0.5, 0.4854], ["Si", 0.8333, 0.8333, 0.4854], ["Si", 0.6667, 1.0, 0.4854], ["Si", 0.8333, 0.3333, 0.4854], ["Si", 0.0, 0.6667, 0.4854], ["Si", 0.0, 0.1667, 0.4854], ["C", 0.1667, 0.6667, 0.4717], ["C", 0.3333, 0.0, 0.4717], ["C", 0.1667, 0.1667, 0.4717], ["C", 0.3333, 0.5, 0.4717], ["C", 0.5, 0.8333, 0.4717], ["C", 0.5, 0.3333, 0.4717], ["C", 0.6667, 0.6667, 0.4717], ["C", 0.8333, 0.0, 0.4717], ["C", 0.6667, 0.1667, 0.4717], ["C", 0.8333, 0.5, 0.4717], ["C", 0.0, 0.8333, 0.4717], ["C", 0.0, 0.3333, 0.4717], ["Si", 0.1667, 0.6667, 0.4307], ["Si", 0.3333, 0.0, 0.4307], ["Si", 0.1667, 0.1667, 0.4307], ["Si", 0.3333, 0.5, 0.4307], ["Si", 0.5, 0.8333, 0.4307], ["Si", 0.5, 0.3333, 0.4307], ["Si", 0.6667, 0.6667, 0.4307], ["Si", 0.8333, 0.0, 0.4307], ["Si", 0.6667, 0.1667, 0.4307], ["Si", 0.8333, 0.5, 0.4307], ["Si", 0.0, 0.8333, 0.4307], ["Si", 0.0, 0.3333, 0.4307], ["C", 1.0, 0.5, 0.4172], ["C", 0.1667, 0.8333, 0.4172], ["C", 0.0, 0.0, 0.4172], ["C", 0.1667, 0.3333, 0.4172], ["C", 0.3333, 0.6667, 0.4172], ["C", 0.3333, 0.1667, 0.4172], ["C", 0.5, 0.5, 0.4172], ["C", 0.6667, 0.8333, 0.4172], ["C", 0.5, 1.0, 0.4172], ["C", 0.6667, 0.3333, 0.4172], ["C", 0.8333, 0.6667, 0.4172], ["C", 0.8333, 0.1667, 0.4172], ["Si", 1.0, 0.5, 0.3761], ["Si", 0.1667, 0.8333, 0.3761], ["Si", 0.0, 0.0, 0.3761], ["Si", 0.1667, 0.3333, 0.3761], ["Si", 0.3333, 0.6667, 0.3761], ["Si", 0.3333, 0.1667, 0.3761], ["Si", 0.5, 0.5, 0.3761], ["Si", 0.6667, 0.8333, 0.3761], ["Si", 0.5, 1.0, 0.3761], ["Si", 0.6667, 0.3333, 0.3761], ["Si", 0.8333, 0.6667, 0.3761], ["Si", 0.8333, 0.1667, 0.3761], ["C", 0.1667, 0.6667, 0.3624], ["C", 0.3333, 0.0, 0.3624], ["C", 0.1667, 0.1667, 0.3624], ["C", 0.3333, 0.5, 0.3624], ["C", 0.5, 0.8333, 0.3624], ["C", 0.5, 0.3333, 0.3624], ["C", 0.6667, 0.6667, 0.3624], ["C", 0.8333, 0.0, 0.3624], ["C", 0.6667, 0.1667, 0.3624], ["C", 0.8333, 0.5, 0.3624], ["C", 0.0, 0.8333, 0.3624], ["C", 0.0, 0.3333, 0.3624], ["H", 0.1667, 0.6667, 0.3392], ["H", 0.3333, 0.0, 0.3392], ["H", 0.1667, 0.1667, 0.3392], ["H", 0.3333, 0.5, 0.3392], ["H", 0.5, 0.8333, 0.3392], ["H", 0.5, 0.3333, 0.3392], ["H", 0.6667, 0.6667, 0.3392], ["H", 0.8333, 0.0, 0.3392], ["H", 0.6667, 0.1667, 0.3392], ["H", 0.8333, 0.5, 0.3392], ["H", 0.0, 0.8333, 0.3392], ["H", 0.0, 0.3333, 0.3392], ["Si", 0.0, 0.5035, 0.9993], ["Si", 0.1688, 0.8308, 0.0], ["Si", 0.9996, 0.9973, 0.0004], ["Si", 0.1666, 0.3331, 0.0003], ["Si", 0.3331, 0.6713, 0.9995], ["Si", 0.3319, 0.1653, 0.0006], ["Si", 0.4978, 0.4979, 0.9995], ["Si", 0.6658, 0.8365, 0.9999], ["Si", 0.4987, 0.9999, 0.0022], ["Si", 0.6641, 0.3312, 0.0002], ["Si", 0.8348, 0.6649, 0.9993], ["Si", 0.8304, 0.163, 0.9996], ["C", 0.1659, 0.6651, 0.0143], ["C", 0.3316, 0.9997, 0.0141], ["C", 0.1652, 0.1659, 0.0138], ["C", 0.3332, 0.5025, 0.0127], ["C", 0.4999, 0.8334, 0.0146], ["C", 0.4991, 0.333, 0.0138], ["C", 0.6663, 0.6668, 0.0115], ["C", 0.834, 0.9995, 0.0138], ["C", 0.6665, 0.1666, 0.0138], ["C", 0.8314, 0.4977, 0.0134], ["C", 0.0012, 0.8315, 0.0132], ["C", 0.9985, 0.3334, 0.0117], ["Si", 0.1664, 0.6662, 0.0547], ["Si", 0.3325, 0.9998, 0.0549], ["Si", 0.1663, 0.1663, 0.0547], ["Si", 0.3334, 0.5009, 0.0542], ["Si", 0.4998, 0.8329, 0.0549], ["Si", 0.4999, 0.3333, 0.0546], ["Si", 0.6665, 0.6666, 0.0539], ["Si", 0.8333, 0.9999, 0.0546], ["Si", 0.6668, 0.1667, 0.0547], ["Si", 0.8331, 0.4996, 0.0544], ["Si", 0.0004, 0.8327, 0.0544], ["Si", 0.9996, 0.3334, 0.054], ["C", 0.1667, 0.5, 0.0682], ["C", 0.3333, 0.8333, 0.0682], ["C", 0.1667, 1.0, 0.0682], ["C", 0.3333, 0.3333, 0.0682], ["C", 0.5, 0.6667, 0.0682], ["C", 0.5, 0.1667, 0.0682], ["C", 0.6667, 0.5, 0.0682], ["C", 0.8333, 0.8333, 0.0682], ["C", 0.6667, 1.0, 0.0682], ["C", 0.8333, 0.3333, 0.0682], ["C", 0.0, 0.6667, 0.0682], ["C", 0.0, 0.1667, 0.0682], ["Si", 0.1667, 0.5, 0.1093], ["Si", 0.3333, 0.8333, 0.1093], ["Si", 0.1667, 1.0, 0.1093], ["Si", 0.3333, 0.3333, 0.1093], ["Si", 0.5, 0.6667, 0.1093], ["Si", 0.5, 0.1667, 0.1093], ["Si", 0.6667, 0.5, 0.1093], ["Si", 0.8333, 0.8333, 0.1093], ["Si", 0.6667, 1.0, 0.1093], ["Si", 0.8333, 0.3333, 0.1093], ["Si", 0.0, 0.6667, 0.1093], ["Si", 0.0, 0.1667, 0.1093], ["C", 0.1667, 0.6667, 0.123], ["C", 0.3333, 0.0, 0.123], ["C", 0.1667, 0.1667, 0.123], ["C", 0.3333, 0.5, 0.123], ["C", 0.5, 0.8333, 0.123], ["C", 0.5, 0.3333, 0.123], ["C", 0.6667, 0.6667, 0.123], ["C", 0.8333, 0.0, 0.123], ["C", 0.6667, 0.1667, 0.123], ["C", 0.8333, 0.5, 0.123], ["C", 0.0, 0.8333, 0.123], ["C", 0.0, 0.3333, 0.123], ["Si", 0.1667, 0.6667, 0.1639], ["Si", 0.3333, 0.0, 0.1639], ["Si", 0.1667, 0.1667, 0.1639], ["Si", 0.3333, 0.5, 0.1639], ["Si", 0.5, 0.8333, 0.1639], ["Si", 0.5, 0.3333, 0.1639], ["Si", 0.6667, 0.6667, 0.1639], ["Si", 0.8333, 0.0, 0.1639], ["Si", 0.6667, 0.1667, 0.1639], ["Si", 0.8333, 0.5, 0.1639], ["Si", 0.0, 0.8333, 0.1639], ["Si", 0.0, 0.3333, 0.1639], ["C", 1.0, 0.5, 0.1774], ["C", 0.1667, 0.8333, 0.1774], ["C", 0.0, 0.0, 0.1774], ["C", 0.1667, 0.3333, 0.1774], ["C", 0.3333, 0.6667, 0.1774], ["C", 0.3333, 0.1667, 0.1774], ["C", 0.5, 0.5, 0.1774], ["C", 0.6667, 0.8333, 0.1774], ["C", 0.5, 1.0, 0.1774], ["C", 0.6667, 0.3333, 0.1774], ["C", 0.8333, 0.6667, 0.1774], ["C", 0.8333, 0.1667, 0.1774], ["Si", 1.0, 0.5, 0.2185], ["Si", 0.1667, 0.8333, 0.2185], ["Si", 0.0, 0.0, 0.2185], ["Si", 0.1667, 0.3333, 0.2185], ["Si", 0.3333, 0.6667, 0.2185], ["Si", 0.3333, 0.1667, 0.2185], ["Si", 0.5, 0.5, 0.2185], ["Si", 0.6667, 0.8333, 0.2185], ["Si", 0.5, 1.0, 0.2185], ["Si", 0.6667, 0.3333, 0.2185], ["Si", 0.8333, 0.6667, 0.2185], ["Si", 0.8333, 0.1667, 0.2185], ["C", 0.1667, 0.6667, 0.2322], ["C", 0.3333, 0.0, 0.2322], ["C", 0.1667, 0.1667, 0.2322], ["C", 0.3333, 0.5, 0.2322], ["C", 0.5, 0.8333, 0.2322], ["C", 0.5, 0.3333, 0.2322], ["C", 0.6667, 0.6667, 0.2322], ["C", 0.8333, 0.0, 0.2322], ["C", 0.6667, 0.1667, 0.2322], ["C", 0.8333, 0.5, 0.2322], ["C", 0.0, 0.8333, 0.2322], ["C", 0.0, 0.3333, 0.2322], ["H", 0.1667, 0.6667, 0.2554], ["H", 0.3333, 0.0, 0.2554], ["H", 0.1667, 0.1667, 0.2554], ["H", 0.3333, 0.5, 0.2554], ["H", 0.5, 0.8333, 0.2554], ["H", 0.5, 0.3333, 0.2554], ["H", 0.6667, 0.6667, 0.2554], ["H", 0.8333, 0.0, 0.2554], ["H", 0.6667, 0.1667, 0.2554], ["H", 0.8333, 0.5, 0.2554], ["H", 0.0, 0.8333, 0.2554], ["H", 0.0, 0.3333, 0.2554], ["O", 0.4943, 0.8626, 0.9235], ["O", 0.1123, 0.2483, 0.8399], ["O", 0.8524, 0.9817, 0.9197], ["O", 0.1955, 0.2409, 0.6782], ["Ta", 0.3247, 0.3221, 0.9426], ["O", 0.6523, 0.322, 0.9649], ["Ta", 0.4199, 0.3859, 0.7754], ["Ta", 0.0576, 0.1419, 0.8064], ["O", 0.6944, 0.8538, 0.631], ["O", 0.4638, 0.3966, 0.6746], ["O", 0.6071, 0.5424, 0.7842], ["Si", 0.7329, 0.3005, 0.6996], ["O", 0.6173, 0.0064, 0.7715], ["O", 0.5738, 0.8969, 0.6884], ["O", 0.926, 0.4661, 0.859], ["O", 0.8392, 0.0027, 0.675], ["Ta", 0.1551, 0.2346, 0.8816], ["O", 0.5183, 0.1462, 0.872], ["O", 0.2073, 0.2297, 0.7822], ["Ta", 0.3189, 0.4455, 0.6611], ["O", 0.0794, 0.7135, 0.8271], ["Ta", 0.2745, 0.7193, 0.8215], ["O", 0.3468, 0.9219, 0.8103], ["O", 0.3376, 0.6998, 0.9643], ["O", 0.3086, 0.3904, 0.906], ["O", 0.6465, 0.696, 0.8497], ["Si", 0.9968, 0.9737, 0.9306], ["O", 0.4091, 0.4174, 0.8192], ["O", 0.6116, 0.2327, 0.7245], ["O", 0.8131, 0.1449, 0.9642], ["Si", 0.6615, 0.3098, 0.9304], ["O", 0.1824, 0.3332, 0.9645], ["O", 0.6403, 0.9641, 0.8805], ["O", 0.3137, 0.9179, 0.9197], ["Ta", 0.4839, 0.073, 0.7872], ["O", 0.3504, 0.1017, 0.6957], ["O", 0.2332, 0.6446, 0.7834], ["O", 0.055, 0.969, 0.8171], ["O", 0.8513, 0.6605, 0.9642], ["Si", 0.426, 0.7585, 0.698], ["O", 0.005, 0.5129, 0.6292], ["O", 0.4193, 0.612, 0.6854], ["O", 0.3292, 0.1714, 0.965], ["O", 0.0584, 0.3456, 0.8876], ["O", 0.9099, 0.1637, 0.7871], ["Ta", 0.4461, 0.9604, 0.8884], ["Si", 0.4862, 0.2762, 0.8784], ["O", 0.0837, 0.603, 0.9045], ["Ta", 0.6522, 0.5041, 0.6583], ["O", 0.667, 0.1701, 0.8114], ["Si", 0.9211, 0.5942, 0.8415], ["Ta", 0.6986, 0.0, 0.9357], ["O", 0.0084, 0.9943, 0.6291], ["O", 0.8923, 0.3415, 0.7108], ["O", 0.9994, 0.9895, 0.9654], ["O", 0.5137, 0.303, 0.9147], ["Ta", 0.9676, 0.6333, 0.9347], ["O", 0.3178, 0.1471, 0.6313], ["Ta", 0.6061, 0.5281, 0.8269], ["Si", 0.3558, 0.8506, 0.9484], ["O", 0.0322, 0.0222, 0.8736], ["Ta", 0.2177, 0.0897, 0.6674], ["O", 0.3213, 0.2234, 0.8693], ["Si", 0.2812, 0.6053, 0.7522], ["Si", 0.4373, 0.1669, 0.7265], ["O", 0.4953, 0.5202, 0.6299], ["Ta", 0.1524, 0.6598, 0.6542], ["O", 0.7258, 0.6887, 0.6779], ["O", 0.8211, 0.6737, 0.6304], ["O", 0.1959, 0.5694, 0.8514], ["O", 0.197, 0.3462, 0.6284], ["O", 0.4745, 0.2415, 0.7918], ["O", 0.189, 0.8228, 0.9644], ["O", 0.8269, 0.1553, 0.6292], ["O", 0.6599, 0.3725, 0.6299], ["O", 0.3017, 0.7756, 0.6813], ["O", 0.4666, 0.7417, 0.8158], ["Ta", 0.8645, 0.8605, 0.6588], ["O", 0.0467, 0.9168, 0.6785], ["O", 0.3472, 0.503, 0.76], ["O", 0.7457, 0.9742, 0.8214], ["O", 0.3046, 0.6368, 0.6312], ["O", 0.1377, 0.1341, 0.9207], ["O", 0.0028, 0.5246, 0.9638], ["O", 0.025, 0.6021, 0.687], ["O", 0.6873, 0.1821, 0.6746], ["Ta", 0.6009, 0.8428, 0.8464], ["O", 0.7912, 0.5383, 0.819], ["O", 0.25, 0.9276, 0.8681], ["O", 0.4136, 0.296, 0.7386], ["O", 0.7996, 0.4651, 0.92], ["O", 0.1648, 0.8158, 0.6308], ["O", 0.4878, 0.9905, 0.9667], ["O", 0.9156, 0.7123, 0.8642], ["O", 0.6656, 0.8577, 0.9646], ["O", 0.9975, 0.8267, 0.921], ["O", 0.5956, 0.419, 0.8611], ["Si", 0.7399, 0.0846, 0.7964], ["O", 0.135, 0.5196, 0.7332], ["O", 0.5223, 0.9907, 0.6308], ["Ta", 0.6799, 0.0231, 0.6566], ["Ta", 0.0769, 0.8945, 0.8544], ["O", 0.1452, 0.4645, 0.6764], ["O", 0.4063, 0.8191, 0.859], ["O", 0.7334, 0.441, 0.6865], ["O", 0.6588, 0.1602, 0.9211], ["Si", 0.0712, 0.4975, 0.877], ["Si", 0.0486, 0.4779, 0.703], ["O", 0.4771, 0.4756, 0.9636], ["O", 0.388, 0.0382, 0.7502], ["O", 0.3965, 0.7418, 0.7329]]}, "definitions": "The barrier for holes is the channel's valence edge less the insulator's, and that for electrons is the insulator's conduction edge less the channel's. By our own rule, the glass's valence edge passes over one filled level for every 20 anions, which in oxides usually puts it 0.2 to 0.7 eV under the highest, and with nitrogen can put it further. Its conduction edge passes over up to as many empty levels that are spread over fewer than ten atoms.", "run_times": ["r²SCAN and HSE06 on the channel's crystal (8 atoms): 8 s on 16 vCPUs (Intel Xeon).", "melt, quench and vibrations of the glass with PET-MAD, 6 runs (99 atoms): 1,942 to 2,043 s each on 4 vCPUs (AMD EPYC).", "r²SCAN relaxation of the glass in the DFT code, 6 runs (99 atoms): 217 to 488 s each on 16 vCPUs (AMD EPYC, Intel Xeon).", "levels of the glass in the DFT code, once with HSE06 and twice with dielectric-dependent PBE0, 6 runs (99 atoms): 219 to 528 s each on 16 vCPUs (AMD EPYC, Intel Xeon).", "melt and quench of the insulator on the channel with PET-MAD, 10 runs (279 atoms): 925 to 2,031 s each on 16 vCPUs (AMD EPYC, Intel Xeon).", "r²SCAN relaxation of the stack in the DFT code, 10 runs (375 atoms): 217 to 557 s each on 16 vCPUs (AMD EPYC, Intel Xeon)."]}